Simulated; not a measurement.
{"formula": "Ba3VO5", "space_group": "P4/ncc", "property": "band gap", "method": {"name": "HSE06, without phonons or spin–orbit coupling", "program": "dft", "known_error": "In our tests on seven magnetic oxides of Ti or V, HSE06's gap was 0.9 to 2.2 eV wider than the measured one."}, "notes": ["Excitations within a partly filled d shell can absorb light far below this gap.", "The remaining notes are on the crystal's structure and ground state.", "r²SCAN+U can choose the wrong magnetic order, or give one to a crystal that really has none.", "A U can give moments to a compound with one d electron that really has none, as it does the metal SrVO₃, and VO₂, whose ions really pair."], "caution": "The crystal's structure or ground state is in some doubt; see the notes after the results.", "values": {"band_gap_eV": 2.53, "gap_type": "direct", "valence_top_at": "Z", "conduction_bottom_at": "Z", "least_direct_gap_eV": 2.53, "sizes_of_the_largest_moments_within_atomic_spheres_μB": {"V": 0.72}}, "structure": {"origin_choice": 2, "cell": {"a": 7.287, "c": 11.93}, "sites": [["Ba", "4c", 0.25, 0.25, -0.0037], ["Ba", "8f", 0.0685, 0.9315, 0.25], ["V", "4b", 0.75, 0.25, 0], ["O", "4c", 0.25, 0.25, 0.2778], ["O", "16g", 0.0992, 0.6327, 0.4056]], "relaxed_in": "r²SCAN+U (U = 1 eV on V)", "starting_structure": "a guess, made by putting other elements into another crystal's structure, and relaxing or resizing it with learned potentials"}, "ground_state": {"method": "r²SCAN+U", "program": "dft", "energy_above_hull_meV_per_atom": 0, "band_gap_eV": 1.02, "magnetic_order": "antiferromagnetic", "kind_of_order_is_decided_in_this_method": false}, "notes_on_the_results": {"notes": ["The valence bands are as high at A, to within 0.01 eV.", "The remaining notes are on the crystal's structure and ground state.", "The magnetic order is undecided, since the lowest states are too close to rank with confidence.", "The gap depends on the order: in r²SCAN+U and on the same k-points, another state, with a net moment of 0.5 μB per formula unit, has a gap that is 0.08 eV narrower."]}, "run_times": {"this_property": ["HSE06 single point with band energies (36 atoms, 18 k-points, bands at 4 k-points, spin-polarised): 96 s on 32 vCPUs (AMD EPYC)."]}}